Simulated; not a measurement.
{"formula": "HgIn2Te4", "space_group": "I-4", "property": "an insulator's quasiparticle gap, as photoemission measures it", "method": {"name": "a repeat of G₀W₀, starting from the crystal as relaxed in r²SCAN+rVV10", "program": "VASP 6.6.1", "settings": {"start": "r²SCAN"}, "as_run": ["G₀W₀ was repeated only on a coarser k-mesh and with the smaller bases, with no estimate of the repeat's own error. The corrections for finer meshes and for the largest basis are our DFT code's in both results, and are unchecked."], "by_quantity": ["band gap, least direct gap: G₀W₀ from r²SCAN"], "the_first_calculation_in_general": "One step of many-body perturbation theory corrects a starting functional's band edges for screened exchange and correlation. Excitons, phonons and spin–orbit coupling, which usually lower absorption edges, are left out. Started from r²SCAN it averaged 0.1 eV above 24 simple solids' measured gaps, and started from HSE06 0.3, scattering by 0.2. From r²SCAN, shallow filled d levels left gaps too narrow, by 1.4 eV in CuCl and 0.5 in ZnO, probably partly because our basis is incomplete. Our DFT code calculates the quasiparticle levels. Our own scripts extrapolate them in plane waves and k-points, interpolate the corrections onto the crystal's denser bands, and for heavy atoms may estimate spin–orbit coupling from its effect in r²SCAN.", "caveats": ["Two orderings of Hg and In have been reported. This is the one in I-4, and the one in I-42m is calculated apart."]}, "notes": ["VASP repeated G₀W₀ from r²SCAN on the ground state's structure, with its own PAW files, on 4 k-points. VASP also repeated the runs that extrapolate the basis, up to a cutoff of 165 eV in the screening, on a coarse mesh. The corrections for finer meshes and higher cutoffs are our DFT code's."], "caution": "Some of these results are doubtful; see the notes after them.", "values": {"band_gap_by_G₀W₀_from_r²SCAN_in_eV": 1.48, "least_direct_gap_by_G₀W₀_from_r²SCAN_in_eV": 1.48, "excess_of_the_least_direct_gap_over_the_band_gap_by_G₀W₀_from_r²SCAN_in_eV": 0}, "structure": {"cell": {"a": 6.284, "c": 12.457}, "sites": [["Hg", "2a", 0, 0, 0], ["In", "2b", 0, 0, 0.5], ["In", "2c", 0, 0.5, 0.25], ["Te", "8g", 0.2221, 0.2732, 0.6383]], "relaxed_in": "r²SCAN+rVV10", "starting_structure": "a measured one from the Crystallography Open Database"}, "notes_on_the_results": {"notes": ["Band gap by G₀W₀: 1.48 eV with VASP's runs in place of those of our DFT code, against 1.45 from our DFT code alone.", "G₀W₀ was repeated only on a coarser k-mesh and with the smaller bases, with no estimate of the repeat's own error. The corrections for finer meshes and for the largest basis are our DFT code's in both results, and are unchecked."]}, "run_times": {"this_calculation": ["VASP, G₀W₀@r²SCAN quasiparticle energies with their ground state, 3 runs (7 atoms, 4 k-points): from 6.3 min (672 bands, 105 eV screening cutoff) to 14 min (1,264 bands, 165 eV screening cutoff) on 16 vCPUs, summing to 26 min."]}}